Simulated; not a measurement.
{"formula": "BaSrIrO4", "space_group": "I4mm", "property": "band gap", "method": {"name": "HSE06, without phonons or spin–orbit coupling", "program": "dft", "known_error": "In our tests HSE06 and r²SCAN disagreed on which magnets are half-metals, as on Co₂MnSi and Co₂FeSi, and we have no test of one spin's gap against measurement."}, "notes": ["HSE06 exaggerates a metal's splitting of the spins, and can make a half-metal of one that really has no such gap, or no moments.", "The calculation keeps the crystal's symmetry, so it could miss a gap that needs orbitals or charges to order, or atoms to pair.", "Spin–orbit coupling, which is left out, can open a gap in a partly filled 4d or 5d shell.", "An atomic sphere holds only a third to three quarters of a 4d or 5d ion's spin.", "The remaining notes are on the crystal's structure and ground state.", "Without a U, r²SCAN can turn an insulating oxide or halide with moments into a metal.", "The magnetic orders were compared without spin–orbit coupling, which is strong on Ir, and can change which is lowest.", "r²SCAN can give a metal moments that are too large, or that the real one lacks, and can choose the wrong order."], "caution": "The crystal's structure or ground state is in some doubt; see the notes after the results.", "values": {"band_gap_eV": 0.0, "gap_of_one_spin_eV": 1.37, "sizes_of_the_largest_moments_within_atomic_spheres_μB": {"Ir": 0.48, "O": 0.16}}, "structure": {"cell": {"a": 3.958, "c": 13.037}, "sites": [["Ba", "2a", 0, 0, 0], ["Sr", "2a", 0, 0, 0.2919], ["Ir", "2a", 0, 0, 0.6477], ["O", "2a", 0, 0, 0.4871], ["O", "2a", 0, 0, 0.8048], ["O", "4b", 0, 0.5, 0.1576]], "relaxed_in": "r²SCAN", "starting_structure": "a calculated one from the Alexandria database"}, "ground_state": {"method": "r²SCAN", "program": "dft", "energy_above_hull_meV_per_atom": 59, "band_gap_eV": 0.0, "band_gap_with_spin_orbit_eV": 0.0, "magnetic_order": "ferromagnetic", "kind_of_order_is_decided_in_this_method": false}, "notes_on_the_results": {"notes": ["It is a half-metal in HSE06: the majority spin has a gap of 1.37 eV, with the Fermi level about 0.6 eV above the gap's lower edge.", "In r²SCAN it isn't a half-metal.", "The remaining notes are on the crystal's structure and ground state.", "The magnetic order is undecided, since the lowest states are too close to rank with confidence.", "Spin–orbit coupling takes the ground state's density of states at the Fermi level from 0.31 to 0.37 per eV per atom.", "Spin–orbit coupling takes the ground state's largest spin moment from 0.42 to 0.19 μB."]}, "run_times": {"this_property": ["HSE06 single point with band energies, 2 runs (7 atoms, 147 k-points, bands at 7 k-points, spin-polarised): 26 to 37 s each on 16 vCPUs (AMD EPYC).", "PBEsol+U single point, 4 runs (7 atoms, 32 k-points, spin-polarised): 5 to 9 s each on 4 vCPUs (AMD EPYC), summing to 27 s.", "PBEsol+U search for the lowest filling of the orbitals (7 atoms, 32 k-points, spin-polarised, light settings): 21 s on 4 vCPUs (AMD EPYC).", "Together these used 20 vCPU-minutes."]}}